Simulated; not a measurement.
{"formula": "LiBaAcO3", "space_group": "Cmcm", "property": "spin–orbit splittings at the band edges", "method": {"name": "r²SCAN with spin–orbit coupling", "program": "dft", "known_error": "In our tests on 11 semiconductors with no atom heavier than tellurium, r²SCAN's split-off energies were typically 5% under the measured ones (in Carrier and Wei, arXiv:cond-mat/0403409), while its gaps are usually too narrow, and its spin splittings have had only one test against measurement (Sakano et al., arXiv:1205.3005)."}, "notes": ["The bands, and so the gap, were made self-consistent with spin–orbit coupling, with no atom moved.", "The crystal has an inversion, which with time reversal keeps every level twofold, so no band's spins are split.", "Coordinates of k are in the reciprocal axes of the conventional cell.", "The remaining notes are on the crystal's structure and ground state.", "The gap in r²SCAN is typically 20 to 30% too narrow, by our tests.", "With spin–orbit coupling a gap in r²SCAN is usually too narrow, so it needn't be nearer the real one than the gap without."], "values": {"r²SCAN_gap_without_the_coupling_eV": 3.39, "r²SCAN_gap_with_the_coupling_eV": 3.14, "valence_top_at": "zone-boundary point k = (0.5, 0.5, 0)", "conduction_bottom_at": "zone-boundary point k = (0, 1, 0)", "valence_spin_splitting_meV": 0, "valence_spin_splitting_coefficient_α_eV_Å": 0, "conduction_spin_splitting_meV": 0, "conduction_spin_splitting_coefficient_α_eV_Å": 0}, "structure": {"cell": {"a": 3.728, "b": 11.529, "c": 9.774}, "sites": [["Li", "4c", 0, 0.4698, 0.25], ["Ba", "4c", 0, 0.7489, 0.25], ["Ac", "4a", 0, 0, 0], ["O", "4c", 0, 0.0668, 0.25], ["O", "8f", 0, 0.3765, 0.0907]], "relaxed_in": "r²SCAN", "starting_structure": "a calculated one from the Alexandria database"}, "ground_state": {"method": "r²SCAN", "program": "dft", "energy_above_hull_meV_per_atom": 66, "magnetic_order": "none"}, "notes_on_the_results": {"notes": ["Without the coupling, neither edge is a threefold level that lies clear of the other bands, so no split-off energy is given."]}, "run_times": {"this_property": ["r²SCAN+SOC single point with band energies (12 atoms, 48 k-points, with a search for the band edges over many further k-points): 2.8 min on 16 vCPUs (Intel Xeon)."]}}